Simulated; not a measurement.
{"formula": "ZnC2O4·2H2O", "space_group": "C2/c", "property": "band gap under pressure", "method": {"name": "r²SCAN+rVV10, from cells of slightly less and more volume with the shape and atoms relaxed, at 0 K", "program": "dft", "known_error": "In our tests of r²SCAN on nine mostly stiff crystals without moments, the gap's dE/d ln V was on average 1.0 eV from the measured one and its dE/dP 7 meV per GPa, though a soft crystal's error per GPa can be many times that."}, "notes": ["Its molecules, chains or layers are only weakly bound to one another, so the modulus, and any slope per GPa, is rough.", "The remaining notes are on the crystal's structure and ground state.", "The gap in r²SCAN+rVV10 is typically 20 to 30% too narrow, by our tests."], "caution": "The crystal's structure or ground state is in some doubt; see the notes after the results.", "structure": {"cell": {"a": 11.032, "b": 5.413, "c": 9.4, "beta": 124.39}, "sites": [["Zn", "4e", 0, 0.0595, 0.25], ["H", "8f", 0.1687, 0.1533, 0.1446], ["H", "8f", 0.2309, 0.378, 0.6525], ["C", "8f", 0.0511, 0.4388, 0.8502], ["O", "8f", 0.0886, 0.2325, 0.9233], ["O", "8f", 0.0884, 0.3548, 0.4242], ["O", "8f", 0.1854, 0.052, 0.2404]], "relaxed_in": "r²SCAN+rVV10", "starting_structure": "a measured one from the Crystallography Open Database"}, "values": {"gap_slope_with_pressure_meV_per_GPa": -60.0, "gap_slope_with_log_volume_eV": 1.36, "least_direct_gap_slope_with_log_volume_eV": 1.28, "hydrostatic_bulk_modulus_GPa": 22.6}, "ground_state": {"method": "r²SCAN+rVV10", "program": "dft", "energy_above_hull_meV_per_atom": 36, "band_gap_eV": 3.51, "magnetic_order": "none"}, "notes_on_the_results": {"notes": ["With 2% less and more volume (steps of 0.02 in ln V), and the shape and atoms relaxed, the pressure changes by +0.49 and −0.41 GPa, which is a bulk modulus of 22.6 GPa. Each 1% of volume changes a by 0.91%, b by 0.03% and c by 0.36%, and the angles too.", "The r²SCAN+rVV10 gap changes by −29 meV when squeezed and by +26 meV when stretched, so dE/d ln V is 1.36 eV and dE/dP is −60.0 meV per GPa.", "The least direct gap changes by −26 meV when squeezed and by +25 meV when stretched, so its dE/d ln V is 1.28 eV and its dE/dP is −56.5 meV per GPa.", "The remaining notes are on the crystal's structure and ground state.", "Its volume ends 7% smaller and its cell's a ends 6% shorter than in the measured structure from which it began. The calculation leaves out thermal and zero-point expansion."]}, "run_times": {"this_property": ["r²SCAN+rVV10 relaxation in a fixed cell, 7 runs (26 atoms, 196 k-points): from 10 s (1 step) to 29 s (6 steps) on 16 vCPUs (AMD EPYC), summing to 2.2 min.", "r²SCAN+rVV10 single point with band energies, 3 runs (26 atoms, 48 k-points): from 6 s (bands at 67 k-points) to 9 s (bands at 53 k-points) on 16 vCPUs (AMD EPYC), summing to 23 s.", "Together these used 42 vCPU-minutes."]}}